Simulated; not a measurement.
{"material": "amorphous Si₆₇B₂₈P₅ oxide", "nominal_atomic_percent": {"B": 9.71, "O": 65.34, "P": 1.73, "Si": 23.22}, "how_its_cells_were_made": "The learned potential PET-MAD-S 1.6 cooled 6 melts of about 102 atoms (starting temperature 4300 to 4500 K) at 120 K/ps, with its pressure corrected to DFT's, to 45% of their starting temperature, and then to 300 K in a few ps. VASP, in r²SCAN+rVV10 without spin, then relaxed each glass's atoms and volume at 0 K. Springs kept the hot anions from pairing. So fast a quench leaves more disorder than a real glass has, and the composition may really crystallise or unmix.", "caution": "Some of these results are doubtful; see the notes after them.", "cell": "Number 5 of 6. One cell's values scatter about the glass's.", "atoms_in_the_cell": {"B": 10, "O": 66, "P": 2, "Si": 23}, "structure": {"method": "A learned potential's quench, last relaxed in r²SCAN+rVV10 by our DFT code.", "cubic_cell_side_angstrom": 11.367, "positions_angstrom": {"B": [[1.73, 10.24, 1.29], [9.81, 2.44, 8.93], [6.33, 9.18, 1.7], [6.02, 0.61, 5.41], [6.39, 7.61, 8.4], [5.83, 8.72, 10.73], [7.37, 3.97, 4.78], [9.54, 0.76, 10.68], [8.47, 10.34, 4.85], [10.74, 5.05, 0.79]], "O": [[3.41, 4.41, 3.32], [2.15, 2.53, 2.05], [10.21, 7.93, 3.35], [2.65, 9.44, 1.87], [10.7, 6.32, 1.28], [10.0, 4.71, 11.08], [6.86, 3.97, 6.01], [0.57, 1.61, 5.97], [9.67, 3.78, 8.68], [11.03, 8.99, 5.6], [5.07, 9.84, 10.53], [0.46, 7.17, 9.96], [2.48, 5.49, 9.98], [7.19, 1.58, 1.9], [3.79, 8.38, 4.65], [6.31, 11.0, 8.54], [9.68, 6.39, 9.02], [6.17, 1.61, 6.29], [4.09, 2.38, 7.34], [4.49, 3.86, 5.51], [3.28, 3.07, 9.78], [10.81, 0.22, 10.55], [0.49, 6.18, 7.62], [4.76, 2.42, 2.26], [3.61, 4.3, 0.72], [4.06, 0.67, 9.44], [1.36, 7.24, 2.79], [6.14, 8.34, 0.65], [8.57, 4.59, 4.47], [2.29, 7.37, 0.37], [5.98, 3.67, 8.21], [8.5, 9.03, 5.0], [11.0, 5.51, 3.76], [8.52, 0.18, 4.73], [6.51, 8.58, 7.42], [6.83, 10.42, 1.56], [2.0, 3.56, 5.21], [10.78, 4.06, 5.81], [6.4, 6.3, 8.06], [5.05, 5.13, 10.1], [6.24, 0.76, 10.95], [0.34, 10.14, 1.46], [10.77, 8.43, 8.13], [5.37, 6.63, 4.63], [0.06, 2.71, 3.64], [0.25, 10.83, 7.42], [9.66, 6.67, 5.63], [1.95, 11.32, 0.44], [11.23, 1.49, 1.36], [5.79, 0.83, 4.07], [7.64, 4.95, 9.91], [3.99, 7.24, 2.33], [0.19, 4.12, 1.37], [6.07, 8.74, 2.99], [8.73, 0.19, 0.24], [9.13, 1.86, 9.98], [3.96, 7.25, 7.11], [4.19, 9.78, 7.65], [10.58, 1.7, 8.14], [6.74, 3.36, 3.72], [1.84, 1.41, 8.31], [6.27, 7.91, 9.73], [1.83, 8.82, 7.03], [6.0, 10.66, 5.87], [2.93, 5.82, 5.28], [2.89, 8.08, 9.32]], "P": [[11.08, 6.95, 8.58], [3.24, 4.37, 4.85]], "Si": [[3.2, 8.52, 7.8], [5.4, 11.28, 9.86], [0.51, 1.05, 7.48], [9.22, 4.95, 9.7], [11.18, 6.77, 2.76], [2.56, 7.81, 1.87], [3.52, 3.37, 2.03], [5.56, 3.08, 6.72], [6.14, 2.04, 3.04], [2.07, 7.02, 10.21], [4.9, 7.81, 3.54], [0.55, 2.73, 2.11], [3.64, 4.47, 10.47], [0.31, 0.17, 0.55], [4.04, 7.02, 5.54], [9.96, 5.19, 4.98], [3.35, 1.9, 8.66], [0.3, 9.29, 7.04], [7.23, 0.41, 0.81], [9.86, 8.11, 4.91], [0.44, 2.99, 5.17], [6.27, 5.0, 9.04], [5.78, 10.03, 7.34]]}}, "density": {"method": "The volume that VASP's r²SCAN+rVV10 gave after the learned potential's quench.", "known_error": "It was 4% from the measured density (root mean square) in 45 oxide glasses and dense films.", "g_per_cm3": 2.12}, "thermal_conductivity": {"method": "Calculated by the harmonic theory of Allen and Feldman, in r²SCAN+rVV10 without spin, by our plane-wave PAW DFT code. That relaxed the cell's atoms again at its volume, to 0.003 eV/Å, and found its force constants by perturbation theory, at 500 eV and Γ. They were interpolated to 4×4×4 wavevectors, with the long-ranged forces of the Born charges. A mode's diffusivity sums its couplings to the others by the heat flux, and we gave that sum's delta function a Gaussian's standard deviation of 1.6 meV, which is four spacings of the lower half of the modes. The modes have Bose–Einstein statistics, and the structure is frozen at every temperature. Anharmonicity, the long free paths of sound waves, any electrons' heat and a film's interfaces are left out.", "known_error": "It usually reads low, and it failed its check on films. For about 55 bulk oxide glasses at room temperature, it gave a median 0.8 of the measured value, and 0.65 to 1.1 for eight in ten. About a quarter of those were measured as diffusivities, which we multiplied by our own heat capacities. For 19 oxide and nitride films the median was 0.8 too, but that range was 0.5 to 1.6, and it predicted the changes between one laboratory's films no better than assuming none. In–Zn and In–Ga–Zn oxides read 0.45 to 0.75, and no oxide of Hf or Zr could be checked. Other temperatures are nearly unchecked, and the cold values can be much lower still, as Si₃N₄'s was at 100 K.", "cautions": ["Some of these results are doubtful; see the notes after them."], "at_300_k_w_per_m_k": 0.801, "along_x_y_and_z_at_300_k_w_per_m_k": [0.649, 0.875, 0.878], "by_temperature_w_per_m_k": {"100 K": 0.411, "150 K": 0.56, "200 K": 0.665, "250 K": 0.742, "300 K": 0.801, "400 K": 0.882, "500 K": 0.934, "600 K": 0.969}, "notes_on_the_results": {"cautions": ["In this cell, some interpolated modes away from Γ are imaginary, and are left out."]}}, "dielectric_response": {"method": "Perturbation theory in r²SCAN+rVV10 by our DFT code, on a shifted 2×2×2 mesh, with the ions' part from the harmonic modes at Γ. One soft mode can dominate that part in a cell.", "known_error": "These weren't themselves checked against measurements. In 356 oxide cells both constants were a median 2% above those of a method in VASP, whose static constant erred by about 25% against measured oxides. That one was 1.6 to 1.8 times too high for five of nine films with much La or Zr, and only 0.4 to 0.6 of the four highest measured constants, those of Nb₂O₅, SrTa₂O₆, LaLuO₃ and a bismuth borate.", "electronic_dielectric_constant": 2.13, "static_dielectric_constant": 3.75, "mean_born_charges_e": {"B": 2.15, "O": -1.56, "P": 3.42, "Si": 3.25}}, "notes_on_the_results": {"caution": ["In this cell, as last relaxed in r²SCAN+rVV10 by our DFT code, boron has only two neighbours within 2 Å at 1 of 10 sites. The learned potential's fast quench often leaves such atoms, which a real glass needn't have. In r²SCAN+rVV10, cells with them typically have a harmonic mode at 1,800 to 2,100 cm⁻¹, which cells without them lack."]}, "run_times": ["r²SCAN+rVV10 relaxation, perturbation theory with a field and Allen–Feldman sums in our DFT code (101 atoms): 414 s on 16 vCPUs (AMD EPYC)."]}